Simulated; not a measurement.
{"formula": "CdAsSe2Cl", "space_group": "C2/m", "property": "relaxed structure and formation energy", "method": {"name": "r²SCAN+rVV10", "program": "dft", "known_error": "On layered crystals in our tests, it missed measured formation enthalpies by 0.08 eV per atom and volumes by 1.9% on average. Its competing phases and elements may have used any of our builds. Put on one zero, their energies agreed within 0.13 meV per atom in nine of ten, but about one magnetic run in fifty ended in another state."}, "notes": ["The hull is built from a list of measured and predicted phases of these elements, in the same method. Most of those were relaxed by a learned potential and then loosely by DFT, which in a few left the potential's cell as it was.", "A label such as Cd1 counts that element's sites, in the structure's order.", "Our list of phases has no other structure of this formula, so none was compared.", "The gap in r²SCAN+rVV10 is typically 20 to 30% too narrow, by our tests."], "structure": {"cell": {"a": 13.348, "b": 3.844, "c": 9.756, "beta": 92.65}, "sites": [["Cd", "2a", 0, 0, 0], ["Cd", "2c", 0, 0, 0.5], ["As", "4i", 0.2842, 0, 0.3242], ["Se", "4i", 0.1009, 0, 0.7484], ["Se", "4i", 0.3539, 0, 0.558], ["Cl", "4i", 0.385, 0, 0.9023]], "relaxed_in": "r²SCAN+rVV10", "before_relaxation": {"source": "a guess, made by putting other elements into a structure that a learned potential had relaxed, and scaling its cell", "space_group": "C2/m", "cell": {"a": 13.56, "b": 3.967, "c": 9.993, "beta": 91.47}, "sites": [["Cd", "2a", 0, 0, 0], ["Cd", "2c", 0, 0, 0.5], ["As", "4i", 0.2824, 0, 0.3139], ["Se", "4i", 0.0887, 0, 0.7448], ["Se", "4i", 0.3565, 0, 0.5554], ["Cl", "4i", 0.3853, 0, 0.9192]]}}, "values": {"formation_energy_eV_per_atom": -0.592, "energy_above_hull_meV_per_atom": 51, "cohesive_energy_eV_per_atom": 2.81, "band_gap_eV": 1.13, "gap_is_direct": true, "least_direct_gap_eV": 1.13, "density_g_per_cm3": 5.06, "volume_Å3_per_atom": 25.0, "magnetic_order": "none", "dimensions_of_bonding": 2, "is_polar": false, "nearest_neighbours_Å": {"As–Se": 2.42, "Cd–Cl": 2.61, "Cd–Se": 2.72}, "neighbours": {"Cd1": "4 Cl at 2.61 Å and 2 Se at 2.85 Å [CdCl₄Se₂ octahedron, angles 85 to 95°]", "Cd2": "6 Se (2 at 2.72 and 4 at 2.81 Å) [CdSe₆ octahedron, angles 82 to 98°]", "As": "3 Se (1 at 2.42 and 2 at 2.58 Å) [AsSe₃ trigonal pyramid]", "Se1": "2 As at 2.58 Å and 2 Cd at 2.72 and 2.85 Å", "Se2": "1 As at 2.42 Å and 2 Cd at 2.81 Å", "Cl": "2 Cd at 2.61 Å (95° apart)"}, "shortest_distances_of_other_pairs_Å": {"Cd–Cd": 3.84}, "lowest_mixture_of_other_formulas": [{"formula": "As2Se3", "space_group": "P2_1/c", "share_of_atoms": 0.5, "formation_energy_eV_per_atom": -0.137, "structure_is_from": "the Materials Project"}, {"formula": "CdCl2", "space_group": "R-3m", "share_of_atoms": 0.3, "formation_energy_eV_per_atom": -1.429, "structure_is_from": "the Materials Project"}, {"formula": "CdSe", "space_group": "P6_3mc", "share_of_atoms": 0.2, "formation_energy_eV_per_atom": -0.726, "structure_is_from": "the Materials Project"}], "energy_above_that_mixture_meV_per_atom": 51}, "notes_on_the_results": {"notes": ["DFT reaches this structure both by itself and after a learned potential has taken the relaxation's first steps. No distortion of lower symmetry was looked for, except any that an order of spins or orbitals brings, so the crystal may be unstable against one.", "Through its 2 Se and 4 Cl, Cd1 shares edges with 2 Cd, and corners with 2 Cd (Cd–Se–Cd 122°) and 4 As. Through its 6 Se, Cd2 shares edges with 2 Cd and 4 As, and corners with 2 Cd (Cd–Se–Cd 122°). Through its 3 Se, As shares edges with 2 Cd, and corners with 2 Cd and 2 As (As–Se–As 96°).", "The strongest bonds, judged by their lengths, form layers, and the shortest contact between those is As–Se at 2.93 Å.", "The formation energy is relative to hcp Cd, grey As, trigonal Se and Cl₂ molecules.", "No moments survive from a start with parallel spins.", "The band gap is direct, at the zone-boundary point k = (1, 0, 0). Here k is in the reciprocal axes of the conventional cell."]}, "run_times": {"relaxation_and_ground_state": ["The learned potential PET-MAD, first guess at the structure, which DFT may not use (10 atoms): 10 s on 4 vCPUs (Intel Xeon).", "r²SCAN+rVV10 single point, 2 runs (10 atoms, 40 k-points, spin-polarised): 21 to 24 s each on 4 vCPUs (Intel Xeon).", "r²SCAN+rVV10 relaxation, 2 runs (10 atoms): 13 s (160 k-points, 2 steps) and 30 s (96 k-points, 11 steps) on 16 vCPUs (Intel Xeon).", "r²SCAN+rVV10 relaxation, 2 runs (10 atoms, 24 k-points): 14 s (6 steps) and 22 s (7 steps) on 4 vCPUs (Intel Xeon).", "r²SCAN+rVV10 single point with band energies (10 atoms, 40 k-points, bands at 98 k-points): 10 s on 16 vCPUs (Intel Xeon).", "r²SCAN+rVV10 single point with band energies, 2 runs (10 atoms, 40 k-points): 20 s (bands at 10 k-points) and 28 s (bands at 35 k-points) on 4 vCPUs (Intel Xeon).", "Together these used 23 vCPU-minutes."]}}